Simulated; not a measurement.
{"step": "Al(CH3)2* + NiCl2* → Al(CH3)2Cl* + NiCl*", "face": "Ni(111)", "about": "Part of a network of reactions for the thermal atomic layer deposition of Ni on itself. The slab was cut from the crystal at rev-vdW-DF2's lattice (a = 3.497 Å), and is 6.1 Å thick, with its lowest 50% of atoms held. It's a magnet in rev-vdW-DF2, with up to 0.7 μB on an atom, and the learned potentials that proposed its structures take no spin. In rev-vdW-DF2's tests of this slab with Cl, CO and an adatom, a finer k-mesh than the energies' moved an energy of adsorption by up to 0.01 eV (0.8%), a wider cell (where the site was the same) by 0.007 eV (0.4%), and more held layers by 0.01 eV (0.6%), where the percentages are of those energies' mean size. r²SCAN+rVV10 makes the clean slab a stronger magnet than rev-vdW-DF2 does (0.81 μB an atom against 0.65), and can stand apart on it: counted from CH₄ and H₂, it puts a C atom 0.48 eV higher, against at most 0.13 on the pure metals without spin.", "method": "Plane-wave PAW DFT in our DFT code. rev-vdW-DF2 made the structures and vibrations, from starts that learned potentials proposed, and r²SCAN+rVV10, optB88-vdW and RPBE are single points on those structures. optB88-vdW is close kin to rev-vdW-DF2, so their agreement shows little, and RPBE has no dispersion, so it binds large fragments too weakly. A star marks what is adsorbed. Each fragment is alone in its cell on a clean face, where a film that grows is crowded and rough. Energies are electronic, with no zero-point energy unless they say so. The slab is Ni64, with its lowest 32 atoms held, in a cell of 0.85 nm² by 22.5 Å, with a dipole correction. Its k-mesh is 2×2 shifted for structures and 3×3 shifted for energies, which are extrapolated from a Gaussian smearing of 0.2 eV. Each energy had a search for lower electronic states. rev-vdW-DF2's also tested for a magnet, and the other methods have spin only where it found one. Wavenumbers are with the slab held still, so by the reduced mass the stretch of a bond to one of its atoms is too low, by up to about half where that atom is much the lighter. Reactants and products are each at their lowest found, and apart, from runs that aren't among those timed here. For a metal complex that any cycle doses, a whole silane, H2, O2, O3 and N2O, that is only among the forms in which it lands from the gas. Atoms count as bonded within 1.22 times the sum of their covalent radii plus 0.1 Å, and hollows of different stacking aren't told apart.", "search": "The learned potential PET-MAD began 36 scans and 80 guesses with the bonds half made, and refined the lowest, which it also tried at 24 other places. Another learned potential climbed from 32 copies of the lowest tops. DFT tried 2 of the lowest paths, and a lower one may exist. Moves between sites and conformers are taken to be faster than the step. One calculator jumped between all these structures, which is the likely cause of any warning on its trajectory's energy.", "known_errors": ["Against 15 barriers of small molecules on Ru, Rh, Ir and NiAl, derived from measurements (three are those of functionals that match molecular beams, one of them RPBE), the mean absolute error was 0.41 eV (46% of the mean size) in rev-vdW-DF2, 0.50 (55%) in r²SCAN+rVV10, 0.35 (39%) in optB88-vdW and 0.16 (18%) in RPBE. On average rev-vdW-DF2 put the 7 from the gas 0.56 eV (77%) too low, the 5 splittings on the surface 0.29 eV (31%) too low and the 3 recombinations 0.28 eV (22%) too high. In rev-vdW-DF2, 29 differences between them of over 0.2 eV (0.87 on average) were 58% off, and 86% had the right sign. So rev-vdW-DF2 missed our pass mark (0.2 eV and 25%, with differences under 50% off and 85% right in sign). RPBE met it. Trends between faces are barely tested. No measured case had a halogen, a precursor or a large ligand, or was on Mo or a silicide.", "In all 26 whole reactions that were checked against tabulated enthalpies (of metal halides, carbonyls and RuO₄), all four methods put the way from the gaseous precursor to the film too far uphill, by a mean 1.6 to 1.9 eV a molecule (47% to 57% of the mean size). Their spread doesn't show this error, and how it's shared among the steps is unknown.", "A random 162 steps were searched again on PET-MAD alone, about three times as hard and from another seed. In rev-vdW-DF2 its top was over 0.1 eV lower (about 14% of a typical barrier) in 24, and that much higher in 11. Only 10 of the lower ones were converged saddles that lead to the products, and those were at most 0.5 eV lower.", "As a test of the program alone, VASP made r²SCAN+rVV10 single points on the same structures for 1099 steps of smaller fragments without spin. Its barriers differed from our DFT code's by a mean 0.004 eV (0.6% of their mean size), and by at most 0.03."], "outcome": "On the lowest proposed path DFT couldn't converge this step's saddle, so the barrier is only an estimate, which may be too high or too low. The top is no stationary point: DFT relaxed it with its reacting coordinates held where PET-MAD's path was highest, and with springs on any other bond within the adsorbate that was about to part. ", "reaction_energy_eV": {"rev-vdW-DF2": 0.35, "r²SCAN+rVV10": 0.24, "optB88-vdW": 0.33, "RPBE": 0.36, "range": "0.12 eV, 38% of their mean size (0.11 eV without RPBE)", "signs": "agree"}, "in_rev-vdW-DF2": {"apart": {"Al(CH3)2*": "Al to 3 Ni; C to 1 Ni", "NiCl2*": "Ni to 3 Ni; Cl to 2 Ni; Cl to 1 Ni", "Al(CH3)2Cl*": "Al to 3 Ni; C to 1 Ni; Cl to 3 Ni", "NiCl*": "Ni to 3 Ni; Cl to 1 Ni"}, "at_the_top": {"bonds_to_the_slab_Å": {"Al1–Ni(s)": [2.33, 2.42, 2.46], "C2–Ni(s)": [2.11], "Ni10–Ni(s)": [2.24, 2.3, 2.4], "Cl11–Ni(s)": [2.34, 2.39], "Cl12–Ni(s)": [2.32]}, "own_bonds_Å": {"Al1–C2": 2.13, "Al1–C6": 1.95, "Al1–Cl11": 2.84, "Ni10–Cl12": 2.18}, "bader_charge_e": 0.16, "bader_charges_e": {"Al1": 2.07, "C2": -0.59, "C6": -0.72, "Ni10": 0.31, "Cl11": -0.55, "Cl12": -0.49}, "work_function_eV": {"clean": 5.33, "with_it": 4.87}, "d_band_centre_of_the_bonded_atoms_when_clean_eV": -1.46, "moment_of_the_cell_μB": {"clean": 41.45, "with_it": 41.32}, "largest_move_of_a_slab_atom_Å": 0.26, "wavenumbers_cm-1": "24 63 66 71 79 94 100 102 109 133 150 156 169 187 214 215 285 287 410 486 636 652 670 679 1167 1172 1352 1371 1392 1401 2858 2899 2936 2970 3013 3020", "structure_Å": "Al1 0.00 0.00 1.97; C2 -1.58 -1.39 2.33; H3 -0.82 -1.80 3.02; H4 -2.23 -0.68 2.87; H5 -2.21 -2.27 2.12; C6 0.49 0.80 3.68; H7 -0.24 1.59 3.96; H8 0.53 0.06 4.50; H9 1.48 1.28 3.60; Ni10 4.74 -1.49 1.72; Cl11 1.93 -2.08 2.09; Cl12 4.89 0.56 2.45; Ni(s) -0.08 1.15 -0.05; Ni(s) 1.17 -1.05 0.07; Ni(s) -1.33 -1.06 0.26; Ni(s) 4.88 -3.20 0.03; Ni(s) 3.60 -1.02 -0.15; Ni(s) 6.13 -1.07 -0.06; Ni(s) 2.41 -3.21 0.10; Ni(s) 4.87 1.07 0.19"}}, "doubts": ["Some of these results are doubtful; see the notes after them."], "notes_on_the_results": {"doubts": ["Al(CH3)2Cl* has a pose 0.14 eV lower in rev-vdW-DF2 that counts as broken, though its Al–C distance is only 2.81 Å, so its energy depends on where a bond is taken to end."]}, "run_times": ["a search for a fragment's poses with the learned potential PET-MAD (73 atoms): 630 s on 16 vCPUs (AMD EPYC).", "a search for a step's saddles with the learned potential PET-MAD (76 atoms): 4,127 s on 16 vCPUs (AMD EPYC).", "rev-vdW-DF2 search for a saddle and its ends in our DFT code, with the learned potential PET-MAD choosing the steps, 2 runs (76 atoms): 476 to 3,311 s each on 16 vCPUs (AMD EPYC, Intel Xeon).", "rev-vdW-DF2 relaxation of a slab in our DFT code (64 atoms): 78 s on 16 vCPUs (AMD EPYC).", "rev-vdW-DF2 single point on a slab in our DFT code, with a search for lower electronic states, 3 runs (64 to 76 atoms): 145 to 168 s each on 16 vCPUs (AMD EPYC, Intel Xeon).", "r²SCAN+rVV10 single point on a slab in our DFT code, with a search for lower electronic states, 2 runs (64 to 76 atoms): 550 to 1,472 s each on 16 vCPUs (AMD EPYC, Intel Xeon).", "optB88-vdW single point on a slab in our DFT code, with a search for lower electronic states, 2 runs (64 to 76 atoms): 158 to 226 s each on 16 vCPUs (AMD EPYC).", "RPBE single point on a slab in our DFT code, with a search for lower electronic states, 2 runs (64 to 76 atoms): 191 to 316 s each on 16 vCPUs (Intel Xeon).", "searches for saddles and their ends with a learned potential, and not DFT (76 atoms): 49 s on one shared H100.", "rev-vdW-DF2 force constants of an adsorbate by finite differences in our DFT code, 2 runs (76 atoms): 883 to 1,489 s each on 16 vCPUs (AMD EPYC, Intel Xeon)."]}